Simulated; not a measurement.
{"formula": "Sr3ErRhO6", "space_group": "R-3c", "property": "effective masses", "method": {"name": "r²SCAN without spin–orbit coupling or phonons, as the bare bands' conductivity masses, averaged over each edge's carriers at 300 K", "program": "Our DFT code and BoltzTraP2 26.3.1"}, "notes": ["A carrier's mass is the harmonic mean over directions.", "The distance to the next band is the least at one k-point, among the states within 0.1 eV of the edge.", "Real 4f levels, which are left out, can lie within the gap, and then take the place of a band edge.", "Coordinates of k are in the reciprocal axes of the conventional cell.", "The remaining notes are on the crystal's structure and ground state.", "Er is calculated as trivalent, with its 4f electrons held in the core, so their moment and levels are left out. Its PAW file is pslibrary's, regenerated with an added f projector that was set by agreement with VASP.", "The gap in r²SCAN is usually too narrow, but the 4f levels that are left out, above all Pr's and Tb's, can really lie inside a wide gap, and make the real one narrower still."], "caution": "Some of these results are doubtful; see the notes after them.", "structure": {"cell": {"a": 9.762, "c": 11.264}, "sites": [["Sr", "18e", 0.3694, 0, 0.25], ["Er", "6a", 0, 0, 0.25], ["Rh", "6b", 0, 0, 0], ["O", "36f", 0.022, 0.1778, 0.3863]], "relaxed_in": "r²SCAN", "starting_structure": "a calculated one from the Materials Project"}, "values": {"electron_mass_mₑ": 5.6, "electron_masses_by_direction_mₑ": {"in the ab plane": 6.6, "along c": 4.3}, "electron_density_of_states_mass_mₑ": 14, "effective_density_of_conduction_states_at_300_K_per_cm3": 1.3e+21, "conduction_bottom_at": "near k = (0.46, 0, 0.22)", "distance_to_the_next_conduction_band_eV": 0.0, "hole_mass_mₑ": 5.1, "hole_masses_by_direction_mₑ": {"in the ab plane": 5.0, "along c": 5.1}, "hole_density_of_states_mass_mₑ": 10, "effective_density_of_valence_states_at_300_K_per_cm3": 8.4e+20, "valence_top_at": "Γ", "distance_to_the_next_valence_band_eV": 0.0}, "ground_state": {"method": "r²SCAN", "program": "our DFT code", "energy_above_hull_meV_per_atom": 0, "magnetic_order_without_4f_moments": "none"}, "notes_on_the_results": {"on_the_method": {"known_error": "We have no test on bands as narrow as its electrons' and holes', whose masses depend strongly on the functional, and whose real carriers often hop as small polarons."}}, "run_times": {"this_property": ["Our DFT code, r²SCAN single point with band energies, 2 runs (22 atoms, 32 k-points): 14 s (bands at 1 k-point) and 25 s (bands at 28 k-points) on 4 vCPUs (AMD EPYC).", "Our DFT code, r²SCAN single point with band energies, 4 runs (22 atoms, 32 k-points): from 24 s to 33 s (both of those: bands at 320 k-points) on 16 vCPUs (AMD EPYC), summing to 1.8 min.", "BoltzTraP2, band interpolation and Boltzmann transport (22 atoms, 10 bands, 432 irreducible k-points): 4 s on 4 vCPUs (AMD EPYC).", "Together these used 31 vCPU-minutes."]}}